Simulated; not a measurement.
{"formula": "Fe3Ge", "space_group": "Pm-3m", "property": "pair of antisites", "of": {"defect": "Fe and Ge on each other's sites", "charge": 0}, "method": {"name": "r²SCAN supercell, relaxed in a fixed cell", "program": "dft", "known_error": "It wasn't checked against measurement; in seven tests a larger cell changed it by up to 0.34 eV, and may change it by more where the two atoms aren't neighbours or leave their sites."}, "notes": ["Two nearby atoms of unlike elements, from among Fe and Ge, were exchanged in a ferromagnetic supercell of 64 atoms that repeats every 10.4 Å, and all atoms were relaxed in the fixed cell.", "The remaining notes are on the crystal's structure and ground state.", "r²SCAN can give a metal moments that are too large, or that the real one lacks, and can choose the wrong order."], "caution": "The crystal's structure or ground state is in some doubt; see the notes after the results.", "structure": {"cell": {"a": 3.663}, "sites": [["Fe", "3c", 0, 0.5, 0.5], ["Ge", "1a", 0, 0, 0]], "relaxed_in": "r²SCAN", "starting_structure": "a calculated one from the Materials Project"}, "values": {"energy_to_exchange_two_nearby_atoms_eV": 1.81}, "ground_state": {"method": "r²SCAN", "program": "dft", "energy_above_hull_meV_per_atom": 0, "magnetic_order": "ferromagnetic"}, "notes_on_the_results": {"notes": ["The pair is Fe–Ge (2.59 Å), whose exchange takes 1.81 eV.", "The mean distance to the atoms that were nearest to each site goes from 2.59 to 2.61 Å with Ge on Fe's site (9 Fe and 3 Ge, which end at 2.49 to 2.80 Å) and from 2.59 to 2.58 Å with Fe on Ge's site (1 Ge and 11 Fe).", "The exchanged atoms' moments: Fe +2.9 μB, against +2.7 on its own site. Each is counted in a sphere whose size follows the atom's shortest bond, so part of a change can come from that. It changes the crystal's net moment by +0.30 μB.", "A learned potential (PET-OMat) gave DFT its first guess, and found no other low minimum by pushing the atoms around this pair, leaving aside any in which it goes back.", "The remaining notes are on the crystal's structure and ground state.", "Only estimates put some other structures of this formula higher, so one may still be lower. They rest partly on a stored DFT result in the DFT code's r²SCAN, and partly on a structure that a learned potential relaxed, and DFT didn't."]}, "run_times": {"this_property": ["The learned potential PET-OMat, relaxations of a supercell with an antisite pair (64 atoms, 1 defect position): 17 s on 16 vCPUs (Intel Xeon).", "r²SCAN relaxation in a fixed cell, 2 runs (64 atoms, 3×3×3 k-mesh, spin-polarised, 4 steps): 2.1 to 2.2 min each on 16 vCPUs (AMD EPYC).", "r²SCAN single point, 2 runs (64 atoms, spin-polarised): 89 s (3×3×3 k-mesh) and 8.6 min (6×6×6 k-mesh) on 16 vCPUs.", "r²SCAN single point, 2 runs (4 atoms, spin-polarised): 3 s (432 k-points) and 7 s (3,456 k-points) on 4 vCPUs (AMD EPYC).", "Together these used 3.9 vCPU-hours.", "Its runs, timed or not, include those on the perfect crystal."]}}